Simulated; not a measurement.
{"formula": "LaCu2", "space_group": "I4_1/amd", "property": "electric field gradients and quadrupole couplings", "method": {"name": "r²SCAN", "program": "dft", "known_error": "In our tests on 74 crystals, 83 quadrupole couplings of various elements lay typically 10% from the measured ones, and within 25% four times in five, though small ones can be far off."}, "notes": ["The gradients are for atoms at rest. Vzz is the tensor's principal value of largest size. A coupling is the size of eQVzz/h, for the isotope's tabulated quadrupole moment Q (Stone, IAEA, INDC(NDS)-0833, 2021)."], "caution": "Some of these results are doubtful; see the notes after them.", "structure": {"origin_choice": 2, "cell": {"a": 4.026, "c": 15.433}, "sites": [["La", "4a", 0, 0.75, 0.125], ["Cu", "8e", 0, 0.25, 0.2938]], "relaxed_in": "r²SCAN", "starting_structure": "a calculated one from the Alexandria database"}, "values": {"sites": {"La": {"Vzz_1e21_V_per_m2": -3.16, "asymmetry": 0.0, "isotope": "139La", "quadrupole_coupling_size_MHz": 15.7, "highest_NQR_line_MHz": 3.37}, "Cu": {"Vzz_1e21_V_per_m2": 5.36, "asymmetry": 0.83, "Vzz_axis": "at right angles to c", "isotope": "63Cu", "quadrupole_coupling_size_MHz": 28.5, "highest_NQR_line_MHz": 15.8}}}, "ground_state": {"method": "r²SCAN", "program": "dft", "energy_above_hull_meV_per_atom": 11, "magnetic_order": "none"}, "notes_on_the_results": {"notes": ["By Löwdin's projections, Cu's d orbitals hold 9.73 electrons, and dxy + dx²−y² − (dxz + dyz)/2 − dz² is 0.00, with z along the axis of Vzz. These counts move charge from anions to cations, so they compare only between sites with like neighbours, and to about 0.03 electron. A positive imbalance makes Vzz more positive, but uneven p orbitals, which aren't counted, often outweigh it.", "At La, a coarser mesh of k-points may change the gradient by up to a quarter, or by 0.04 × 10²¹ V/m² where it is small.", "Where the asymmetry is near 1, Vzz's sign and axis say little.", "The remaining notes are on the crystal's structure and ground state.", "The crystal lies 11 meV per atom above another structure of this formula, a measured one (COD 1524225) in space group P6/mmm."]}, "run_times": {"this_property": ["r²SCAN single point with electric field gradients (6 atoms, 3,087 k-points): 11 s on 16 vCPUs (AMD EPYC).", "r²SCAN single point with electric field gradients (6 atoms, 1,728 k-points): 27 s on 4 vCPUs (AMD EPYC).", "r²SCAN single point (6 atoms, 800 k-points): 17 s on 4 vCPUs (AMD EPYC).", "Together these used 5.9 vCPU-minutes."]}}